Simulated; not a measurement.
{"formula": "V6Mn5Ga", "space_group": "Immm", "property": "plasma frequency and Fermi velocity", "method": {"name": "r²SCAN", "program": "The DFT code and BoltzTraP2 26.3.1", "known_error": "In our tests on 28 metals, its plasma frequencies missed the measured ones by 13% in the median and were mostly too high, most of all in the magnets Fe and FeSn, at 1.7 and 2.6 times the measured."}, "notes": ["BoltzTraP2 interpolated the bands from 4232 irreducible k-points. The sums over the Fermi surface are at 300 K, without spin–orbit coupling. The plasma frequency is Drude's, unscreened. All electrons are taken to have one mean free path λ, which isn't calculated. Correlations that make electrons heavier are left out.", "These are the figures of the magnetic order that is given, and can change much with that order.", "The remaining notes are on the crystal's structure and ground state.", "r²SCAN can give a metal moments that are too large, or that the real one lacks, and can choose the wrong order.", "r²SCAN's large moments on V made several metals' volumes over 5% too large in our tests."], "structure": {"cell": {"a": 4.239, "b": 6.026, "c": 12.755}, "sites": [["V", "4g", 0, 0.2403, 0], ["V", "8l", 0, 0.2536, 0.3315], ["Mn", "2b", 0, 0.5, 0.5], ["Mn", "4i", 0, 0, 0.1678], ["Mn", "4j", 0.5, 0, 0.3358], ["Ga", "2c", 0.5, 0.5, 0]], "relaxed_in": "r²SCAN", "starting_structure": "a calculated one from the Alexandria database"}, "values": {"plasma_frequency_eV": 3.56, "rms_fermi_velocity_1e5_m_per_s": 2.97, "resistivity_times_mean_free_path_1e-16_ohm_m2": 13.9, "lowest_plasma_frequency_eV": 3.03, "highest_plasma_frequency_eV": 4.12, "resistivity_times_mean_free_path_along_best_axis_1e-16_ohm_m2": 11.0, "resistivity_times_mean_free_path_along_worst_axis_1e-16_ohm_m2": 19.8, "spin_polarisation_of_current_percent": -56}, "ground_state": {"method": "r²SCAN", "program": "dft", "energy_above_hull_meV_per_atom": 47, "magnetic_order": "ferrimagnetic"}, "notes_on_the_results": {"notes": ["The plasma frequency is 4.12 eV along b, 3.43 along a and 3.03 along c, with a root mean square of 3.56.", "The resistivity times λ is 11.0 × 10⁻¹⁶ Ω m² along b, 13.5 along a and 19.8 along c, with a harmonic mean of 13.9.", "The mean plasma frequency is 1.68 eV for the majority spin and 3.14 eV for the minority spin, which add in squares. In these sums the two spins have 0.50 and 0.25 states per eV and atom, with root-mean-square velocities of 1.71 and 4.55 × 10⁵ m/s. With one relaxation time, the current's spin polarisation is 56%, in favour of the minority spin."]}, "run_times": {"this_property": ["r²SCAN single point with band energies, 19 runs (12 atoms, 540 k-points, spin-polarised): from 19 s (bands at 93 k-points) to 1.9 min (bands at 529 k-points) on 16 vCPUs, summing to 15 min.", "BoltzTraP2, band interpolation and Boltzmann transport, 4 runs (12 atoms): from 5 s (13 bands, 93 irreducible k-points) to 16 s (16 bands, 1,455 irreducible k-points) on 4 vCPUs (Intel Xeon), summing to 39 s.", "BoltzTraP2, band interpolation and Boltzmann transport (12 atoms, 16 bands, 4,232 irreducible k-points): 70 s on 32 vCPUs (AMD EPYC).", "Together these used 4.8 vCPU-hours."]}}